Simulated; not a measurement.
{"formula": "ZnCo(HPO3)2·5H2O", "space_group": "P-1", "property": "orbital make-up of the electronic states", "method": {"name": "r²SCAN+U (U = 2.3 eV on Co), with Löwdin's projections of the states", "program": "our DFT code", "known_error": "In our tests on eleven compounds of Cr to Ni, VASP's U, which acts on other orbitals than our DFT code's, gave the d states 1 to 9 points more of the valence edge, in one made the lowest empty state another band's, and moved the d states' centre up by up to 0.4 eV and the anion's p down by up to 0.6 in the five where those were compared, while another choice of orbitals often changes a share by 10 to 60% of itself."}, "notes": ["Our DFT code projects the states on free atoms' orbitals, made orthogonal by Löwdin's method, and our own script averages over energy, so counts and shares are approximate.", "A shell's centre is the mean energy of the middle 80% of its filled states, over all its element's atoms, and its marks are the means around their 10% and 90% points. Its count includes its share of the bonds, so a formally empty shell has one too.", "What a shell has below the lowest energy that is counted, as in the 2s bands of N, O and F, is left out, so its count can be short.", "In our tests against measurement (in arXiv:1505.05245 and arXiv:2007.11150), r²SCAN put the d states of Zn and Cd 1.6 to 3.2 eV too high.", "Energies are from the valence-band top, and states are counted down to −12 eV, or −17 for Zn 3d. A shell may have gaps between its marks, so its centre is a mean and needn't be a level. Weight in a distant band can pull a mark far out, and the centre too.", "The U lowers the filled states of the shell that it acts on and raises the empty ones, so these figures depend on its size.", "The shares of the highest filled and the lowest empty state are means over any states that are degenerate with them. Those within 0.3 eV can differ, since a flatter band nearby can outweigh that state.", "The rest of the states lies in shells that aren't named, such as most elements' outer s, or in no orbital, as between the atoms. Most metals' empty p shells aren't projected on, so their neighbours' counts and shares take in part of that weight.", "The remaining notes are on the crystal's structure and ground state.", "In our tests on oxides, the gap in r²SCAN with a U missed measured ones by 0.5 eV on average, and was about as often too wide as too narrow.", "r²SCAN+U can choose the wrong magnetic order, or give one to a crystal that really has none."], "caution": "The crystal's structure or ground state is in some doubt; see the notes after the results.", "values": {"filled_shells": {"Zn 3d": {"electrons_per_atom": 9.9, "centre_eV": -4.93, "lower_mark_eV": -6.3, "upper_mark_eV": -2.8}, "Co 3d": {"electrons_per_atom": 7.2, "centre_eV": -2.01, "lower_mark_eV": -5.1, "upper_mark_eV": -0.1}, "H 1s": {"electrons_per_atom": 0.5, "centre_eV": -6.71, "lower_mark_eV": -8.8, "upper_mark_eV": -2.3}, "P 3p": {"electrons_per_atom": 1.5, "centre_eV": -6.16, "lower_mark_eV": -8.5, "upper_mark_eV": -3.6}, "O 2p": {"electrons_per_atom": 5.1, "centre_eV": -4.11, "lower_mark_eV": -7.9, "upper_mark_eV": -1.7}}, "shares_within_0.3_eV_of_the_valence_band_top_percent": {"Co 3d": 83, "O 2p": 14, "H 1s": 1, "the rest": 1}, "shares_within_0.3_eV_of_the_conduction_band_bottom_percent": {"Co 3d": 95, "O 2p": 2, "P 3p": 1, "the rest": 1}, "shares_of_the_highest_filled_state_percent": {"Co 3d": 80, "O 2p": 16, "H 1s": 2, "the rest": 1}, "shares_of_the_lowest_empty_state_percent": {"Co 3d": 95, "O 2p": 2, "P 3p": 1, "H 1s": 1, "the rest": 1}, "other_spins_edge_below_the_valence_band_top_eV": 0.46, "other_spins_edge_above_the_conduction_band_bottom_eV": 0.96, "top_and_bottom_have_opposite_spins": false}, "structure": {"cell": {"a": 7.488, "b": 7.602, "c": 9.411, "alpha": 88.89, "beta": 89.16, "gamma": 88.07}, "sites": [["Zn", "2i", -0.0014, 0.5022, 0.75], ["Co", "1a", 0, 0, 0], ["Co", "1h", 0.5, 0.5, 0.5], ["H", "2i", 0.0524, 0.8869, 0.2702], ["H", "2i", 0.0486, 0.0928, 0.2575], ["H", "2i", 0.2082, 0.1104, 0.4881], ["H", "2i", 0.2389, 0.2364, 0.9298], ["H", "2i", 0.2519, 0.7411, 0.594], ["H", "2i", 0.3402, 0.0613, 0.8864], ["H", "2i", 0.3675, 0.0163, 0.2105], ["H", "2i", 0.3928, 0.5885, 0.2449], ["H", "2i", 0.3993, 0.6782, 0.9722], ["H", "2i", 0.3982, 0.4153, 0.7637], ["H", "2i", 0.4323, 0.8269, 0.6358], ["H", "2i", 0.483, 0.8789, 0.2913], ["P", "2i", 0.1218, 0.2774, 0.4909], ["P", "2i", 0.2268, 0.6115, 0.9851], ["O", "2i", 0.0131, 0.7207, 0.633], ["O", "2i", 0.0295, 0.2875, 0.6368], ["O", "2i", 0.0955, 0.9859, 0.2115], ["O", "2i", 0.0873, 0.7534, 0.9536], ["O", "2i", 0.2159, 0.4682, 0.8711], ["O", "2i", 0.2176, 0.5332, 0.1364], ["O", "2i", 0.2529, 0.1114, 0.954], ["O", "2i", 0.2523, 0.4206, 0.4624], ["O", "2i", 0.3798, 0.7425, 0.573], ["O", "2i", 0.4869, -0.0032, 0.2485], ["O", "2i", 0.4995, 0.6243, 0.2955]], "relaxed_in": "r²SCAN+U (U = 2.3 eV on Co)", "starting_structure": "a calculated one from the Materials Project"}, "ground_state": {"method": "r²SCAN+U", "program": "our DFT code", "energy_above_hull_meV_per_atom": 12, "magnetic_order": "ferromagnetic", "kind_of_order_is_decided_in_this_method": false}, "notes_on_the_results": {"notes": ["The remaining notes are on the crystal's structure and ground state.", "The lowest calculated mixture of competing phases rests on the fitted energy of Co, with which that metal's compounds are usually off by 0.1 eV for each of its atoms, and seldom by over 0.3. Alloys and other metal-rich compounds of Co are left out in r²SCAN+U, and one of them might lower the mixture.", "The magnetic order is undecided, since the lowest states are too close to rank with confidence. The spins lie 7.0 Å or more apart and hardly couple, so they would be paramagnetic at all but the lowest temperatures.", "The electrons with a U may settle in several states, and this is the lowest that a search found in this cell."]}, "run_times": {"this_property": ["Our DFT code, r²SCAN+U single point with density of states (54 atoms, 48 k-points, 384-point k-mesh for the density of states, spin-polarised): 5.3 min on 16 vCPUs (AMD EPYC)."]}}